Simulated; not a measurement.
{"formula": "K2TeO3", "space_group": "P-3", "property": "point defect", "of": {"defect": "Nd on Te's site"}, "method": {"name": "r²SCAN supercell at one k-point, searched from several starting structures in PBEsol, relaxed in VASP, given its energies by single points in our DFT code, corrected for its size, and set against HSE06's band edges, with the 4f electrons of Nd held in the core, as many as Nd³⁺ has", "program": "VASP 6.6.1 for the supercells' structures, with our DFT code for their energies, our DFT code for the band edges and the permittivity, and pydefect 0.10.1 for the correction", "known_error": "This sort of defect wasn't checked systematically, but donors' levels deeper than 0.1 eV were 0.4 eV from measured ones on average, and anion vacancies' 0.6 eV; any level at which the 4f shell of Nd gains or loses an electron is missing, and so is any charge that needs one, and localised holes were up to 0.8 eV too deep; formation energies were 0.5 eV off for Schottky and Frenkel pairs, nearly all in halides, and a like calculation of neutral oxygen vacancies was 0.8 eV off. All those tests but the oxygen vacancies' had VASP's energies for the supercells, and not our DFT code's. The cells weren't relaxed again in our DFT code, which would usually change the energies only slightly."}, "notes": ["Charges from +3 to −1 were calculated, in a supercell of 72 atoms whose images lie 10.9 Å apart. There, at one mean-value k-point, away from Γ, VASP relaxed 17 defect structures with PBEsol, and then, with r²SCAN, the best at each charge that the defect held. A relaxation stops, often at its first step in the second functional, once it is predicted to gain under 4 meV more in the first or 8 meV in the second, and that gain is counted. One that runs out of steps may have up to 50 meV left. The size correction (after Kumagai and Oba) uses a static permittivity of 5.6 to 7.1 by axis.", "The 4f electrons of Nd are held in the core, so any band edge, level or trapping that they would bring is left out.", "This Nd has no valence electron left to give once the defect's charge is −1, so at +1 the further holes are on the host's atoms. Only the nearest neighbours are listed, so longer bonds may be left out. HSE06 often makes so wide a gap too narrow, by a few tenths of an eV or, in the widest, by over 2 eV, so levels may lie further from one edge or both than is given, and one just inside the true gap may be missed. The edges' error also passes into the formation energies of charged states, and of those with a shallow or localised carrier.", "The remaining notes are on the crystal's structure and ground state.", "The gap in r²SCAN is typically 20 to 30% too narrow, by our tests."], "caution": "Some of these results are doubtful; see the notes after them.", "values": {"host_band_gap_eV": 4.76, "stable_charges": [1, 0, -1], "further_charges_may_be_stable": true, "transition_levels": [{"charges": "+1/0", "above_valence_band_eV": null, "below_conduction_band_eV": null}, {"charges": "0/-1", "above_valence_band_eV": 3.07, "below_conduction_band_eV": 1.69, "kind": "hole localised at the defect"}], "formation_energy_with_fermi_level_at_valence_band_top_eV": {"+1": null, "0": 2.54, "-1": 5.61}, "formation_energy_with_fermi_level_in_mid_gap_eV": 2.54, "growth_for_these_energies": {"favours_the_defect": "most", "chemical_potentials_from_elements_at_0_K_eV": {"Nd": -6.2, "Te": -1.57}, "in_equilibrium_with": ["solid K₄TeO₅ from OQMD", "solid KNdO₂ from the Materials Project"]}, "unpaired_electrons_outside_4f_shells": {"+1": null, "0": 1, "-1": 0}}, "structure": {"cell": {"a": 6.293, "c": 7.045}, "sites": [["K", "1a", 0, 0, 0], ["K", "1b", 0, 0, 0.5], ["K", "2d", "1/3", "2/3", 0.1211], ["Te", "2d", "1/3", "2/3", 0.6419], ["O", "6g", 0.1058, 0.3792, 0.7635]], "relaxed_in": "r²SCAN", "starting_structure": "a measured one from the Crystallography Open Database"}, "ground_state": {"method": "r²SCAN", "program": "our DFT code", "energy_above_hull_meV_per_atom": 0, "magnetic_order": "none"}, "notes_on_the_results": {"notes": ["Aligned by the mean electrostatic potential, HSE06's valence-band top lies 0.59 eV below r²SCAN's, and its conduction-band bottom 0.28 eV above r²SCAN's, whose gap is 3.89 eV with the supercell's settings. These values leave out spin–orbit coupling, which hardly changes the ground state's gap. Unless it is said below, a deep level stays put while those edges move, so its depth changes by that edge's shift.", "The formation energies and levels are from single points in our DFT code with r²SCAN, at the same k-point, on the structures that VASP relaxed: the perfect cell's and the defect's at charges of +3, +2, +1, 0 and −1, and also as the trapped hole distorts it. The elements' energies are our DFT code's too, as the chemical potentials are. The structures, the spins, the orbitals that decide which states count and the relaxation that follows a capture are VASP's. So are r²SCAN's own gap and band edges above, and the energy by which the perfect crystal traps a carrier, which therefore compares only roughly with the energies here. Our DFT code holds the 4f electrons of Nd in the core too, with an f projector that was set by agreement with VASP.", "The level (+1/0) isn't settled, since if the localised hole comes out too deep, it comes out too near the valence band. At the level (0/−1) the hole is localised on a pair of O that were 4.22 Å apart. Its energy is taken from the orbital that it empties, in the distorted cell with that orbital filled, since r²SCAN would spread it out, and moves with the valence-band top from r²SCAN to HSE06. In our tests holes that spread this far over their neighbours came out 0.2 to 0.3 eV too deep in a cell of the usual size.", "At a charge of −1, it has 3 O at 2.16 to 2.25 Å, where Te had 3 O at 1.86 Å, and lies 0.7 Å off the site, and 2 O atoms have moved 1.4 to 1.6 Å off their sites. At a charge of +1, it has 3 O at 2.11 to 2.52 Å, where Te had 3 O at 1.86 Å (of which 1 O is now 2.57 Å away), and lies 0.7 Å off the site, and one O atom has moved 1.8 Å off its site. At a charge of 0 the defect has the localised hole. It is shared by two O, which close from 4.22 to 3.89 Å and hold 31% and 26% of its orbital. Another bond of 2.28 Å, between one O and one Te, shortens by 0.28 Å.", "The following capture's numbers are only for information, and aren't settled, since the carrier is loosely trapped, and in GaN such a one's emission came out 0.8 eV too low. At a charge of 0 the defect can capture an electron from the conduction-band bottom, which frees 1.69 eV. The atoms then move, by 4.1 amu^½ Å in mass-weighted distance, and give 1.08 eV to phonons, so the emission peaks at 0.61 eV. Of that relaxation, 0.37 eV is the correction for the cell's size, mostly for the ions' polarisation beyond it. The motion and its forces are only those within the cell. By the forces that set off that motion, the phonons' mean energy is 54 meV, and so the Huang–Rhys factor is 20. That makes the band 0.57 eV wide at half its height in the cold, and 0.65 eV at 300 K. The two states' parabolas cross 0.08 eV up, which is the classical barrier to capture without light. Any error in HSE06's gap passes into these energies.", "States at a charge of +3 and +2 aren't counted, since this method can't put a further, loosely held hole on the same footing as the trapped first one.", "By this method a hole also traps itself in the perfect crystal, by 0.63 eV, so no more than the rest of its depth binds it to the defect.", "O₂ is taken as no richer than at 1000 K and 1 bar, and all else is at 0 K. The supercell's shape and volume were held, and the strain around this Nd reaches its images, so the formation energies may be too high or too low.", "Another form of this crystal is 3 meV per atom lower, so this one may be unstable to a distortion that this supercell can't hold.", "At one or more charges, the potentials at the distant atoms, on which the correction for the supercell's size is aligned, disagree among themselves. So that correction is unusually uncertain there, and the values that it's likeliest to spoil aren't given.", "With two or more holes, this defect may have a lower structure than the search found, since two O atoms can then bond, and not every pair was tried. So the values that this is likeliest to change aren't given, and the others are for the structures that were found."]}, "run_times": {"this_property": ["Our DFT code, r²SCAN single point (12 atoms, 4×4×4 k-mesh): 8 s on 4 vCPUs (AMD EPYC).", "Our DFT code, HSE06 single point with band energies (12 atoms, 3×3×3 k-mesh, bands at 3 k-points): 43 s on 16 vCPUs (AMD EPYC).", "Our DFT code, r²SCAN single point with band energies (12 atoms, 81 k-points, bands at 4 k-points): 9 s on 4 vCPUs (AMD EPYC).", "Our DFT code, r²SCAN DFPT Γ-point phonons, permittivity and Born charges with their ground state (12 atoms, 4×4×4 k-mesh, further k-points of its own for the field's response): 24 s on 16 vCPUs (AMD EPYC).", "pydefect, finite-size charge corrections, 28 runs: 2 to 5 s each on 4 vCPUs (AMD EPYC), summing to 77 s.", "Our DFT code, r²SCAN single point, 6 runs (72 atoms, 1 k-point): from 11 s (charged cell) to 20 s (spin-polarised, charged cell) on 16 vCPUs (Intel Xeon), summing to 84 s.", "Our DFT code, r²SCAN single point (72 atoms, 1 k-point): 59 s on 4 vCPUs (Intel Xeon).", "Our DFT code, r²SCAN single point with band energies (12 atoms, 81 k-points, bands at 16 k-points): 13 s on 4 vCPUs (Intel Xeon).", "Its runs, timed or not, include those on the perfect crystal, and any on an element, but not those behind its hull of competing phases."]}}